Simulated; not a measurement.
{"film": "hydrogenated amorphous silicon nitride (SiN:H) with 20% H", "guest": "Mo", "method": "Plane-wave PAW DFT in our DFT code, at Γ, in fixed periodic cells with one added atom of the guest. Many starts were proposed by a learned potential, and r²SCAN found every structure here, with a cutoff of 330 eV, coarse grids and a held total spin. Energies are single points at those structures, with a free spin and the program's search for lower electronic states, in r²SCAN, r²SCAN+rVV10 and PBEsol at 570 eV, and in HSE06 and DD-PBE0 at 510 eV. (The cutoffs are smooth, and the program's warnings quote their upper ends, 10% higher.) Another method may prefer another site, spin or path than r²SCAN's. DD-PBE0 is PBE0 with 1/ε∞ of exact exchange, here 0.28. A full shell with a wide gap was tested for a magnetic state only in r²SCAN. There is no spin–orbit coupling, and no thermal or zero-point term. A cell's highest filled and lowest empty Kohn–Sham levels are given where they lie at the guest, shifted for its images, which can put them outside the gap.", "cells": "The film is modelled by 5 periodic cells, with no surface, which were chosen from 12 for a low energy and a wide gap. Each was built from chosen groups, with no dangling bond, by Wooten, Winer and Weaire's bond switching on our own rough springs, at a chosen 2.5 g/cm³, so its chemistry is assumed, and a deposited film has more defects. The learned potential PET-MAD-S 1.6 then relaxed each, with or without a brief anneal, and kept whichever of 40 or more local disturbances lowered it, and r²SCAN+rVV10 relaxed it to zero stress. This record uses 4 of them. Once relaxed, the fourth has one twofold N.", "check_against_measurements": "We found no measured energy of solution or charge level to check these against. Ten ions' bonds in silica, two silicate glasses and As₂Se₃ were a mean of 3.7% from those in X-ray absorption, and mostly too long, which missed our mark of 3%. The measured ions have compensating charges nearby, which these lack, and six are in a glass of another composition.", "known_errors": "Cells scatter by a median 0.14 eV, and in 10 trials another seed's first search moved the stablest energy by a mean of 0.15 eV (each about 6% of a typical one), and at worst by 0.65 eV. In cells four times as large, 9 energies at charge +1 moved by a mean of 0.02 eV (about 1%), 16 at +2 by 0.10 eV (2%), and 10 at higher charges by 0.25 eV (5%), and at worst by 0.53 eV. About a tenth of charged sites have a potential that is centred away from the guest, and can be further off. VASP's r²SCAN, at the same structures, differed from 21 energies of solution by a mean of 0.04 eV (1.5%). A search twice as hard found a site over 0.1 eV lower for 16 of 81 charges, and ended that much higher for 3. Real films have rarer and deeper sites, and other defects, than a few small cells do, and their density may differ.", "film_alone": {"atoms_in_a_cell": {"Si": 44, "N": 62, "H": 26}, "density_g_per_cm3": 2.55, "r²SCAN_permittivity_at_Γ_as_a_median_of_three_cells": {"static": 6.71, "optical": 3.53}, "gap_at_Γ_eV": {"r²SCAN": 4.3, "r²SCAN+rVV10": 4.19, "PBEsol": 3.71, "HSE06": 5.17, "DD-PBE0": 6.19}, "flaws_summed_over_these_cells": {"N with 4 bonds": 1, "N with 2 bonds": 1}}, "definitions": "An energy of solution is that of moving one atom from its own crystal (bcc Mo, relaxed in each semilocal method on a dense mesh), or from the vacuum, to the lowest site found in a cell. Any electrons go to or from the middle of that method's gap. A real contact sets another Fermi level, and each eV higher adds the charge × 1 eV, so a negative energy needn't mean that the metal dissolves. A charge is the whole cell's, and needn't be the guest's oxidation state. Its images are corrected by Kumagai and Oba's scheme. Charges from 0 to +4 were tried. A learned potential relaxed over 100 starts in a cell, in its voids and its bonds, and at each charge r²SCAN relaxed the lowest few and some others. The guest replaces no atom, so a slow reaction with the film could end lower. A charge has values only if r²SCAN leaves no loose electron, hole or spin in the film in at least half of the cells, though the film's own bonds may take up or give a pair of electrons. A level under 0 or over the gap lies in a band. Two of the film's atoms count as bonded up to 0.33 Å over their covalent radii's sum, unless both are Si, Ge, B or P and they share two or more N, O or C neighbours. A bond is listed as broken or made only if their distance also changes by over 0.5 Å, and a metal's contacts with metals, Si or Ge aren't listed.", "stablest_charge_at_mid-gap": {"r²SCAN": "0", "r²SCAN+rVV10": "+1", "PBEsol": "0", "HSE06": "+1", "DD-PBE0": "+1"}, "references'_moments_μB": {"the_free_atom": 6.0}, "mean_charge_levels_over_the_valence_edge_eV": {"r²SCAN": {"+4/+3": -0.53, "+3/+1": 0.47, "+1/0": 2.11}, "r²SCAN+rVV10": {"+4/+3": -0.53, "+3/+1": 0.46, "+1/0": 2.1}, "PBEsol": {"+4/+3": -0.44, "+3/+2": 0.07, "+2/+1": 0.65, "+1/0": 1.36}, "HSE06": {"+4/+3": -0.03, "+3/+1": 1.2, "+1/0": 2.8}, "DD-PBE0": {"+4/+3": 0.46, "+3/+1": 1.75, "+1/0": 3.41}}, "methods_agree_on": {"the_stablest_charge": false, "the_sign_from_its_crystal": true, "the_sign_from_the_free_atom": true}, "by_charge": {"+3": {"mean_from_its_crystal_eV": {"r²SCAN": 5.84, "r²SCAN+rVV10": 5.61, "PBEsol": 5.94}, "mean_from_the_free_atom_eV": {"r²SCAN": 0.23, "r²SCAN+rVV10": -0.38, "PBEsol": -1.18, "HSE06": -0.17, "DD-PBE0": -0.23}, "r²SCAN_lowest_sites": {"cell 1": {"from_its_crystal_eV": 6.71, "charge_correction_in_that_eV": 2.21, "film's_bonds_changed": "none", "guest's_Bader_charge_e": 1.66, "cell's_moment_μB": 3.0, "guest's_Hirshfeld_moment_μB": 2.35, "highest_filled_level": {"over_the_film's_valence_edge_eV": -1.17, "share_on_the_guest": 0.55}, "lowest_empty_level": {"over_the_film's_valence_edge_eV": 1.07, "share_on_the_guest": 0.65}}, "cell 2": {"from_its_crystal_eV": 5.31, "charge_correction_in_that_eV": 1.8, "film's_bonds_changed": {"broken": {"Si–N": 1}, "made": {"Si–N": 2}}, "neighbours_Å": "N 2.08, N 2.18, N 2.31, N 2.39, N 2.74", "guest's_Bader_charge_e": 1.62, "cell's_moment_μB": 3.0, "guest's_Hirshfeld_moment_μB": 2.58, "highest_filled_level": {"over_the_film's_valence_edge_eV": -0.65, "share_on_the_guest": 0.54}, "lowest_empty_level": {"over_the_film's_valence_edge_eV": 1.33, "share_on_the_guest": 0.57}}, "cell 3": {"from_its_crystal_eV": 5.61, "charge_correction_in_that_eV": 2.02, "film's_bonds_changed": {"broken": {"Si–N": 1}, "made": {"Si–N": 2}}, "neighbours_Å": "N 2.07, N 2.22, N 2.31, N 2.36, N 2.64", "guest's_Bader_charge_e": 1.65, "cell's_moment_μB": 3.0, "guest's_Hirshfeld_moment_μB": 2.53, "highest_filled_level": {"over_the_film's_valence_edge_eV": -1.11, "share_on_the_guest": 0.49}, "lowest_empty_level": {"over_the_film's_valence_edge_eV": 0.41, "share_on_the_guest": 0.61}}, "cell 4": {"charge_correction_in_that_eV": 2.15, "film's_bonds_changed": "none", "neighbours_Å": "H 1.90, N 2.12, N 2.15, N 2.16, N 2.22", "guest's_Bader_charge_e": 1.61, "cell's_moment_μB": 3.0, "guest's_Hirshfeld_moment_μB": 2.5, "lowest_empty_level": {"over_the_film's_valence_edge_eV": 0.44, "share_on_the_guest": 0.63}}}}, "+4": {"mean_from_its_crystal_eV": {"r²SCAN": 8.53, "r²SCAN+rVV10": 8.23, "PBEsol": 8.24}, "mean_from_the_free_atom_eV": {"r²SCAN+rVV10": 2.24, "PBEsol": 1.12, "HSE06": 2.44, "DD-PBE0": 2.4}, "r²SCAN_lowest_sites": {"cell 1": {"from_its_crystal_eV": 8.89, "charge_correction_in_that_eV": 3.65, "film's_bonds_changed": {"broken": {"Si–N": 1}, "made": {"Si–N": 1}}, "guest's_Bader_charge_e": 1.9, "cell's_moment_μB": 2.0, "guest's_Hirshfeld_moment_μB": 1.56, "highest_filled_level": {"over_the_film's_valence_edge_eV": -1.47, "share_on_the_guest": 0.54}, "lowest_empty_level": {"over_the_film's_valence_edge_eV": -0.06, "share_on_the_guest": 0.64}}, "cell 2": {"from_its_crystal_eV": 7.93, "charge_correction_in_that_eV": 3.35, "film's_bonds_changed": {"broken": {"Si–N": 1}, "made": {"Si–N": 3}}, "guest's_Bader_charge_e": 1.89, "cell's_moment_μB": 2.0, "guest's_Hirshfeld_moment_μB": 1.76, "lowest_empty_level": {"over_the_film's_valence_edge_eV": -0.1, "share_on_the_guest": 0.7}}, "cell 3": {"from_its_crystal_eV": 8.12, "charge_correction_in_that_eV": 3.43, "film's_bonds_changed": {"broken": {"Si–H": 1, "Si–N": 1}, "made": {"Si–N": 2}}, "neighbours_Å": "H 1.70, N 2.05, N 2.21, N 2.29, N 2.31, N 2.48, N 2.60", "guest's_Bader_charge_e": 1.83, "cell's_moment_μB": 2.0, "guest's_Hirshfeld_moment_μB": 1.68, "highest_filled_level": {"over_the_film's_valence_edge_eV": -1.52, "share_on_the_guest": 0.46}, "lowest_empty_level": {"over_the_film's_valence_edge_eV": 0.33, "share_on_the_guest": 0.66}}, "cell 4": {"charge_correction_in_that_eV": 3.68, "film's_bonds_changed": "none", "neighbours_Å": "H 1.90, N 2.12, N 2.14, N 2.15, N 2.21", "guest's_Bader_charge_e": 1.62, "cell's_moment_μB": 2.0, "guest's_Hirshfeld_moment_μB": 2.49, "highest_filled_level": {"over_the_film's_valence_edge_eV": -2.03, "share_on_the_guest": 0.34}}}}}, "doubts": ["Some of these results are doubtful; see the notes after them."], "notes_on_the_results": {"doubts": ["No lower charge than the stablest was tried.", "At charge 0 in cell 2, the film ends 0.31 eV lower in r²SCAN once the guest is taken out again, and that gain isn't counted.", "At charge 0, the cells' sites rank quite differently in PBEsol and DD-PBE0 than in r²SCAN, so the mean there is probably too high, and its levels unsure.", "At charge +2 in cell 2, the film ends 0.31 eV lower in r²SCAN once the guest is taken out again, and that gain isn't counted.", "At charge +2, the cells' sites rank quite differently in PBEsol, HSE06 and DD-PBE0 than in r²SCAN, so the mean there is probably too high, and its levels unsure.", "At charge +3 in cell 4, the guest binds to or undoes a flaw of the cell's own (N with 2 bonds), which may hold some of the charge, and may be rarer in a real film.", "At charge +4 in cell 4, in r²SCAN, r²SCAN+rVV10, PBEsol, HSE06 and DD-PBE0, a hole lies in the film, or in a new bond between its anions."]}, "run_times": ["the guest's starting places, by geometry alone, 4 runs: 14 to 15 s each on 4 vCPUs (AMD EPYC).", "relaxations with a learned potential, and not DFT, 40 runs (133 atoms): 6 to 43 s each on one shared H100.", "relaxations at each charge, in r²SCAN at the searches' cutoff, in our DFT code, 4 runs (133 atoms): 222 to 323 s each on one H200.", "single points in r²SCAN, then r²SCAN+rVV10, then PBEsol, with the search for lower states, in our DFT code, 24 runs (132 to 133 atoms): 40 to 339 s each on 8 vCPUs (AMD EPYC, AMD EPYC 9755, Intel Xeon).", "single points in HSE06, then DD-PBE0, with the search for lower states, in our DFT code, 21 runs (132 to 133 atoms): 13 to 50 s each on one H200.", "relaxations at each charge, in r²SCAN at the searches' cutoff, in our DFT code, 2 runs (133 atoms): 1,044 to 11,754 s each on 4 vCPUs (AMD EPYC, Intel Xeon).", "relaxations of the film with the guest taken out, in r²SCAN at the searches' cutoff, in our DFT code, 4 runs (132 atoms): 500 to 1,817 s each on 4 vCPUs (AMD EPYC, Intel Xeon).", "single points in r²SCAN, with the search for lower states, in our DFT code, 4 runs (132 atoms): 49 to 217 s each on 8 vCPUs (AMD EPYC, AMD EPYC 9755).", "single points in HSE06, then DD-PBE0, with the search for lower states, in our DFT code, 3 runs (133 atoms): 23 to 35 s each on one H100.", "the free atom in r²SCAN, in our DFT code (1 atoms): 24 s on 8 vCPUs (AMD EPYC).", "the free atom in r²SCAN+rVV10, in our DFT code (1 atoms): 32 s on 8 vCPUs (AMD EPYC).", "the free atom in PBEsol, in our DFT code (1 atoms): 15 s on 8 vCPUs (AMD EPYC).", "the free atom in HSE06, in our DFT code (1 atoms): 23 s on 8 vCPUs (AMD EPYC).", "the free atom in DD-PBE0, in our DFT code (1 atoms): 22 s on 8 vCPUs (AMD EPYC).", "the guest's own crystal, relaxed in r²SCAN, in our DFT code (1 atoms): 11 s on 8 vCPUs (AMD EPYC).", "the guest's own crystal, relaxed in r²SCAN+rVV10, in our DFT code (1 atoms): 14 s on 8 vCPUs (AMD EPYC).", "the guest's own crystal, relaxed in PBEsol, in our DFT code (1 atoms): 8 s on 8 vCPUs (AMD EPYC)."]}